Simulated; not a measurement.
{"series": "Selective deposition: a molecule's loss from a layer of BuSH [butanethiol] on hydroxylated monoclinic ZrO₂(-111), with 4.5 bridging OH per nm², by each co-reactant", "what_changes": "the co-reactant", "about": "These values are gathered from the members' own records, and the series may have further members that aren't given here. A pair of members is compared in the methods that have both. The methods disagree on it if two put it in opposite orders, each by more than any stated margin, and it's otherwise too close to tell if one is within that margin. Signs are counted likewise. A percentage is null where the mean size is within the margin. Agreement between methods doesn't show that they're right.", "quantities": [{"quantity": "the energy of the fastest reaction's top, from the reactants, in eV", "methods_and_checks": ["Each member is the first loss from one small, full layer, of a molecule from its better-held half (or of the nearest pairs, for a disulfide). A molecule's going back as it came is left out of the losses by heat. Which sorts were searched depends on what lies near those molecules, such as a proton of the face's, so a difference between members may be their packings' doing. A lower path, or another reaction altogether, may exist. Plane-wave PAW DFT on slabs in the DFT code. Learned potentials proposed the structures, r²SCAN+rVV10 converged them, and any other method is a single point on those. Energies have no zero-point terms. The fastest of the searched reactions is taken for each member, by transition-state theory at 250 °C and 10 Pa, so its sort can change along the series. No rate can exceed the gas's collisions with a site. A star marks what is bound to the surface, and an amorphous face is one small patch, whose sites may not be typical. A product can fall back until its by-product leaves, or until a further step uses it up, which is assumed to take a second. An H atom that splits off an arriving molecule on a metal is assumed not to return. This method's transition states missed our check against measurements: r²SCAN+rVV10 put 18 of 19, mostly of small molecules on silicon and metals, lower against the gas than experiments do, and was off by 0.38 eV on average (76% of their mean size, or 3.7 decades in a rate at 250 °C), and rev-vdW-DF2 by 0.30 eV (59%). A second check judged r²SCAN+rVV10's mean errors by pass marks that we fixed beforehand. Its measurements are mostly of small molecules, and its desorptions mostly of weakly bound ones, near 200 K. The 55 free-energy barriers to desorption from metals were 22% off, mostly too high, which passes, but is no better than guessing one value for all (rev-vdW-DF2 was 30% off, mostly too low, and misses). Without Au and Ag r²SCAN+rVV10's error is 32%, which would miss. The 31 on bare oxides and graphite were 18% off, which passes (rev-vdW-DF2 was 29% off, and misses). The 20 prefactors of desorption were 1.5 decades off, mostly too high, which only just passes, but is no better than guessing one value for all. The 16 free-energy barriers to a first reaction on metals were 26% off, mostly too low, which misses (rev-vdW-DF2 was 26% off, mostly too low, and misses). The 14 free-energy barriers to a layer's decomposition on metals were 51% off, mostly too high, which misses, and is no better than guessing one value for all (rev-vdW-DF2 was 50% off, and misses). The worst was four times too high, in a perfect layer that left its fragments no free site, and 3 more layers gave no value. The 10 chances that a precursor reacts at a collision were 4.2 decades off, too high in 8, which misses, and is no better than guessing one value for all (rev-vdW-DF2 was 4.0 decades off, too high in 8, and misses). About half of those references are our estimates from the dose that saturates a face, whereas the calculation is for its best site. The 12 chances that H₂ or CH₄ reacts at a collision with a metal were 1.6 decades off, too high in 12, which passes (rev-vdW-DF2 was 1.0 decades off, too high in 10, and passes). The 43 full layers' densities were 27% off, which misses. On metals the outcome was right for 42 of 43 molecules that react on heating, and 18 of 27 that leave whole, which misses. Another 5 of its slowest cases hadn't ended. No rate was checked for a precursor of Mo, Ru or Hf, on a native oxide, or for any precursor on a layer. These are calculated steps on ideal slabs, and no forecast of whether or where a film grows, even where the methods agree. A rule that we built on such steps called 22 of 50 published cases of selective deposition rightly (44%), where always saying “no selectivity” gets 25."], "members": [{"member": "H₂ [hydrogen]", "note": "C₄H₉S* + H₂ → BuSH + H*. A stretch of its way has no located saddle, and a higher one may lie there. Bonds changed as its surface was relaxed, so that may differ from its description. In r²SCAN+rVV10 its products lie 1.17 eV above that top, which can matter more to its rate. The layer is crowded, in that its weakest molecule gains 0.4 eV less than a lone one in r²SCAN+rVV10. Any one molecule's loss can relieve that, so a fast loss may only thin the layer.", "r²SCAN+rVV10": 0.76, "rev-vdW-DF2": 0.79, "optB88-vdW": 0.77, "HSE06-D3(BJ)": 0.74, "ωB97M-V": 0.7}, {"member": "H₂O [water]", "note": "C₄H₉S* + H₂O → BuSH + OH*. In r²SCAN+rVV10 its products lie 0.86 eV above that top, which can matter more to its rate. The layer is crowded, in that its weakest molecule gains 0.4 eV less than a lone one in r²SCAN+rVV10. Any one molecule's loss can relieve that, so a fast loss may only thin the layer. ", "r²SCAN+rVV10": -0.34, "rev-vdW-DF2": -0.22, "optB88-vdW": -0.27, "HSE06-D3(BJ)": -0.08, "ωB97M-V": -0.19}], "agreement": {"margin": 0.03, "all methods": {"on_each_member's_sign": {"agree": 2, "disagree": 0}, "on_each_pair's_order": {"agree": 1, "disagree": 0}}, "rev-vdW-DF2 against r²SCAN+rVV10": {"on_each_member's_sign": {"agree": 2, "disagree": 0}, "on_each_pair's_order": {"agree": 1, "disagree": 0}, "mean_difference": 0.075, "mean_absolute_difference_as_percent_of_the_mean_size": 13.6, "mean_absolute_difference_in_changes_between_members_as_percent_of_their_mean_size": 8.2}, "optB88-vdW against r²SCAN+rVV10": {"on_each_member's_sign": {"agree": 2, "disagree": 0}, "on_each_pair's_order": {"agree": 1, "disagree": 0}, "mean_difference": 0.04, "mean_absolute_difference_as_percent_of_the_mean_size": 7.3, "mean_absolute_difference_in_changes_between_members_as_percent_of_their_mean_size": 5.5}, "HSE06-D3(BJ) against r²SCAN+rVV10": {"on_each_member's_sign": {"agree": 2, "disagree": 0}, "on_each_pair's_order": {"agree": 1, "disagree": 0}, "mean_difference": 0.12, "mean_absolute_difference_as_percent_of_the_mean_size": 25.5, "mean_absolute_difference_in_changes_between_members_as_percent_of_their_mean_size": 25.5}, "ωB97M-V against r²SCAN+rVV10": {"on_each_member's_sign": {"agree": 2, "disagree": 0}, "on_each_pair's_order": {"agree": 1, "disagree": 0}, "mean_difference": 0.045, "mean_absolute_difference_as_percent_of_the_mean_size": 19.1, "mean_absolute_difference_in_changes_between_members_as_percent_of_their_mean_size": 19.1}}}, {"quantity": "the fastest reaction's barrier from the bound molecule, in eV", "methods_and_checks": ["Each member is the first loss from one small, full layer, of a molecule from its better-held half (or of the nearest pairs, for a disulfide). A molecule's going back as it came is left out of the losses by heat. Which sorts were searched depends on what lies near those molecules, such as a proton of the face's, so a difference between members may be their packings' doing. A lower path, or another reaction altogether, may exist. Plane-wave PAW DFT on slabs in the DFT code. Learned potentials proposed the structures, r²SCAN+rVV10 converged them, and any other method is a single point on those. Energies have no zero-point terms. The fastest of the searched reactions is taken for each member, by transition-state theory at 250 °C and 10 Pa, so its sort can change along the series. No rate can exceed the gas's collisions with a site. A star marks what is bound to the surface, and an amorphous face is one small patch, whose sites may not be typical. A product can fall back until its by-product leaves, or until a further step uses it up, which is assumed to take a second. An H atom that splits off an arriving molecule on a metal is assumed not to return. This method's transition states missed our check against measurements: r²SCAN+rVV10 put 18 of 19, mostly of small molecules on silicon and metals, lower against the gas than experiments do, and was off by 0.38 eV on average (76% of their mean size, or 3.7 decades in a rate at 250 °C), and rev-vdW-DF2 by 0.30 eV (59%). A second check judged r²SCAN+rVV10's mean errors by pass marks that we fixed beforehand. Its measurements are mostly of small molecules, and its desorptions mostly of weakly bound ones, near 200 K. The 55 free-energy barriers to desorption from metals were 22% off, mostly too high, which passes, but is no better than guessing one value for all (rev-vdW-DF2 was 30% off, mostly too low, and misses). Without Au and Ag r²SCAN+rVV10's error is 32%, which would miss. The 31 on bare oxides and graphite were 18% off, which passes (rev-vdW-DF2 was 29% off, and misses). The 20 prefactors of desorption were 1.5 decades off, mostly too high, which only just passes, but is no better than guessing one value for all. The 16 free-energy barriers to a first reaction on metals were 26% off, mostly too low, which misses (rev-vdW-DF2 was 26% off, mostly too low, and misses). The 14 free-energy barriers to a layer's decomposition on metals were 51% off, mostly too high, which misses, and is no better than guessing one value for all (rev-vdW-DF2 was 50% off, and misses). The worst was four times too high, in a perfect layer that left its fragments no free site, and 3 more layers gave no value. The 10 chances that a precursor reacts at a collision were 4.2 decades off, too high in 8, which misses, and is no better than guessing one value for all (rev-vdW-DF2 was 4.0 decades off, too high in 8, and misses). About half of those references are our estimates from the dose that saturates a face, whereas the calculation is for its best site. The 12 chances that H₂ or CH₄ reacts at a collision with a metal were 1.6 decades off, too high in 12, which passes (rev-vdW-DF2 was 1.0 decades off, too high in 10, and passes). The 43 full layers' densities were 27% off, which misses. On metals the outcome was right for 42 of 43 molecules that react on heating, and 18 of 27 that leave whole, which misses. Another 5 of its slowest cases hadn't ended. No rate was checked for a precursor of Mo, Ru or Hf, on a native oxide, or for any precursor on a layer. These are calculated steps on ideal slabs, and no forecast of whether or where a film grows, even where the methods agree. A rule that we built on such steps called 22 of 50 published cases of selective deposition rightly (44%), where always saying “no selectivity” gets 25."], "members": [{"member": "H₂ [hydrogen]", "note": "C₄H₉S* + H₂ → BuSH + H*. A stretch of its way has no located saddle, and a higher one may lie there. Bonds changed as its surface was relaxed, so that may differ from its description. In r²SCAN+rVV10 its products lie 1.17 eV above that top, which can matter more to its rate. The layer is crowded, in that its weakest molecule gains 0.4 eV less than a lone one in r²SCAN+rVV10. Any one molecule's loss can relieve that, so a fast loss may only thin the layer.", "r²SCAN+rVV10": 0.88, "rev-vdW-DF2": 0.85, "optB88-vdW": 0.86, "HSE06-D3(BJ)": 0.85, "ωB97M-V": 0.82}, {"member": "H₂O [water]", "note": "C₄H₉S* + H₂O → BuSH + OH*. In r²SCAN+rVV10 its products lie 0.86 eV above that top, which can matter more to its rate. The layer is crowded, in that its weakest molecule gains 0.4 eV less than a lone one in r²SCAN+rVV10. Any one molecule's loss can relieve that, so a fast loss may only thin the layer. ", "r²SCAN+rVV10": 0.58, "rev-vdW-DF2": 0.57, "optB88-vdW": 0.59, "HSE06-D3(BJ)": 0.78, "ωB97M-V": 0.74}], "agreement": {"margin": 0.03, "all methods": {"on_each_member's_sign": {"agree": 2, "disagree": 0}, "on_each_pair's_order": {"agree": 1, "disagree": 0}}, "rev-vdW-DF2 against r²SCAN+rVV10": {"on_each_member's_sign": {"agree": 2, "disagree": 0}, "on_each_pair's_order": {"agree": 1, "disagree": 0}, "mean_difference": -0.02, "mean_absolute_difference_as_percent_of_the_mean_size": 2.7, "mean_absolute_difference_in_changes_between_members_as_percent_of_their_mean_size": 6.7}, "optB88-vdW against r²SCAN+rVV10": {"on_each_member's_sign": {"agree": 2, "disagree": 0}, "on_each_pair's_order": {"agree": 1, "disagree": 0}, "mean_difference": -0.005, "mean_absolute_difference_as_percent_of_the_mean_size": 2.1, "mean_absolute_difference_in_changes_between_members_as_percent_of_their_mean_size": 10.0}, "HSE06-D3(BJ) against r²SCAN+rVV10": {"on_each_member's_sign": {"agree": 2, "disagree": 0}, "on_each_pair's_order": {"agree": 1, "disagree": 0}, "mean_difference": 0.085, "mean_absolute_difference_as_percent_of_the_mean_size": 15.8, "mean_absolute_difference_in_changes_between_members_as_percent_of_their_mean_size": 76.7}, "ωB97M-V against r²SCAN+rVV10": {"on_each_member's_sign": {"agree": 2, "disagree": 0}, "on_each_pair's_order": {"agree": 1, "disagree": 0}, "mean_difference": 0.05, "mean_absolute_difference_as_percent_of_the_mean_size": 15.1, "mean_absolute_difference_in_changes_between_members_as_percent_of_their_mean_size": 73.3}}}, {"quantity": "the fastest reaction's effective free-energy barrier G at 250 °C and 10 Pa, in eV, such that its rate for a site is (kT/h) exp(−G/kT)", "methods_and_checks": ["Each member is the first loss from one small, full layer, of a molecule from its better-held half (or of the nearest pairs, for a disulfide). A molecule's going back as it came is left out of the losses by heat. Which sorts were searched depends on what lies near those molecules, such as a proton of the face's, so a difference between members may be their packings' doing. A lower path, or another reaction altogether, may exist. Plane-wave PAW DFT on slabs in the DFT code. Learned potentials proposed the structures, r²SCAN+rVV10 converged them, and any other method is a single point on those. Energies have no zero-point terms. The fastest of the searched reactions is taken for each member, by transition-state theory at 250 °C and 10 Pa, so its sort can change along the series. No rate can exceed the gas's collisions with a site. A star marks what is bound to the surface, and an amorphous face is one small patch, whose sites may not be typical. A product can fall back until its by-product leaves, or until a further step uses it up, which is assumed to take a second. An H atom that splits off an arriving molecule on a metal is assumed not to return. This method's transition states missed our check against measurements: r²SCAN+rVV10 put 18 of 19, mostly of small molecules on silicon and metals, lower against the gas than experiments do, and was off by 0.38 eV on average (76% of their mean size, or 3.7 decades in a rate at 250 °C), and rev-vdW-DF2 by 0.30 eV (59%). A second check judged r²SCAN+rVV10's mean errors by pass marks that we fixed beforehand. Its measurements are mostly of small molecules, and its desorptions mostly of weakly bound ones, near 200 K. The 55 free-energy barriers to desorption from metals were 22% off, mostly too high, which passes, but is no better than guessing one value for all (rev-vdW-DF2 was 30% off, mostly too low, and misses). Without Au and Ag r²SCAN+rVV10's error is 32%, which would miss. The 31 on bare oxides and graphite were 18% off, which passes (rev-vdW-DF2 was 29% off, and misses). The 20 prefactors of desorption were 1.5 decades off, mostly too high, which only just passes, but is no better than guessing one value for all. The 16 free-energy barriers to a first reaction on metals were 26% off, mostly too low, which misses (rev-vdW-DF2 was 26% off, mostly too low, and misses). The 14 free-energy barriers to a layer's decomposition on metals were 51% off, mostly too high, which misses, and is no better than guessing one value for all (rev-vdW-DF2 was 50% off, and misses). The worst was four times too high, in a perfect layer that left its fragments no free site, and 3 more layers gave no value. The 10 chances that a precursor reacts at a collision were 4.2 decades off, too high in 8, which misses, and is no better than guessing one value for all (rev-vdW-DF2 was 4.0 decades off, too high in 8, and misses). About half of those references are our estimates from the dose that saturates a face, whereas the calculation is for its best site. The 12 chances that H₂ or CH₄ reacts at a collision with a metal were 1.6 decades off, too high in 12, which passes (rev-vdW-DF2 was 1.0 decades off, too high in 10, and passes). The 43 full layers' densities were 27% off, which misses. On metals the outcome was right for 42 of 43 molecules that react on heating, and 18 of 27 that leave whole, which misses. Another 5 of its slowest cases hadn't ended. No rate was checked for a precursor of Mo, Ru or Hf, on a native oxide, or for any precursor on a layer. These are calculated steps on ideal slabs, and no forecast of whether or where a film grows, even where the methods agree. A rule that we built on such steps called 22 of 50 published cases of selective deposition rightly (44%), where always saying “no selectivity” gets 25."], "members": [{"member": "H₂ [hydrogen]", "note": "C₄H₉S* + H₂ → BuSH + H*. A stretch of its way has no located saddle, and a higher one may lie there. Bonds changed as its surface was relaxed, so that may differ from its description. In r²SCAN+rVV10 its products lie 1.17 eV above that top, which can matter more to its rate. In r²SCAN+rVV10 that rate is 10^-10.0 s⁻¹. The layer is crowded, in that its weakest molecule gains 0.4 eV less than a lone one in r²SCAN+rVV10. Any one molecule's loss can relieve that, so a fast loss may only thin the layer.", "r²SCAN+rVV10": 2.39, "rev-vdW-DF2": 2.33, "optB88-vdW": 2.52, "HSE06-D3(BJ)": 2.53, "ωB97M-V": 2.38}, {"member": "H₂O [water]", "note": "C₄H₉S* + H₂O → BuSH + OH*. In r²SCAN+rVV10 its products lie 0.86 eV above that top, which can matter more to its rate. In r²SCAN+rVV10 that rate is 10^1.9 s⁻¹. The layer is crowded, in that its weakest molecule gains 0.4 eV less than a lone one in r²SCAN+rVV10. Any one molecule's loss can relieve that, so a fast loss may only thin the layer. ", "r²SCAN+rVV10": 1.15, "rev-vdW-DF2": 1.15, "optB88-vdW": 1.31, "HSE06-D3(BJ)": 1.53, "ωB97M-V": 1.23}], "agreement": {"margin": 0.05, "all methods": {"on_each_member's_sign": {"agree": 2, "disagree": 0}, "on_each_pair's_order": {"agree": 1, "disagree": 0}}, "rev-vdW-DF2 against r²SCAN+rVV10": {"on_each_member's_sign": {"agree": 2, "disagree": 0}, "on_each_pair's_order": {"agree": 1, "disagree": 0}, "mean_difference": -0.03, "mean_absolute_difference_as_percent_of_the_mean_size": 1.7, "mean_absolute_difference_in_changes_between_members_as_percent_of_their_mean_size": 4.8}, "optB88-vdW against r²SCAN+rVV10": {"on_each_member's_sign": {"agree": 2, "disagree": 0}, "on_each_pair's_order": {"agree": 1, "disagree": 0}, "mean_difference": 0.145, "mean_absolute_difference_as_percent_of_the_mean_size": 8.2, "mean_absolute_difference_in_changes_between_members_as_percent_of_their_mean_size": 2.4}, "HSE06-D3(BJ) against r²SCAN+rVV10": {"on_each_member's_sign": {"agree": 2, "disagree": 0}, "on_each_pair's_order": {"agree": 1, "disagree": 0}, "mean_difference": 0.26, "mean_absolute_difference_as_percent_of_the_mean_size": 14.7, "mean_absolute_difference_in_changes_between_members_as_percent_of_their_mean_size": 19.4}, "ωB97M-V against r²SCAN+rVV10": {"on_each_member's_sign": {"agree": 2, "disagree": 0}, "on_each_pair's_order": {"agree": 1, "disagree": 0}, "mean_difference": 0.035, "mean_absolute_difference_as_percent_of_the_mean_size": 2.5, "mean_absolute_difference_in_changes_between_members_as_percent_of_their_mean_size": 7.3}}}]}